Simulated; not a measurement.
{"material": "amorphous Si₀.₈La₀.₂O₁.₉ on GaN", "family": "amorphous insulators on GaN and silicon carbide", "design": {"channel": "GaN", "host": "Si", "guest": "La", "share": 0.2, "nitrogen": 0}, "what": "one periodic stack of amorphous Si₀.₈La₀.₂O₁.₉ and GaN(0001), with two interfaces", "formula": "Ga120La8H18N120O85Si32", "method": "Quenched from the melt with the learned potential PET-MAD, and partly relaxed in r²SCAN with the channel's inner planes held. The barriers use this stack's line-up, HSE06 edges for the channel, and dielectric-dependent PBE0 edges for the vibrating glass. The channel is two mirrored halves, whose backs are capped with hydrogen and face each other across a gap.", "check_against_measurements": {"summary": "Barriers for holes were compared with 18 photoemission values from three groups, mostly of simple oxides on GaN. A change of insulator within one group's values was 0.63 eV off, against 1.03 eV for predicting no change, but among the metal oxides alone it was hardly better than predicting no change. Barriers for electrons failed the same check (1.6 eV off, no better than no change), and oxynitrides, the interface's own dipole and the other properties are unchecked.", "properties": {"barrier for holes": {"bar": "missed, with an error in a change of 0.63 eV, where 0.5 was allowed and predicting no change gives 1.03", "least_change_taken_as_resolved": "0.65 eV"}}, "failed": {"barrier for electrons": "an error in a change of 1.63 eV, against a bar of 0.50 and 1.60 for predicting no change"}}, "known_limit": "Against 12 measured cases on GaN and SiC, ten of this method's conduction edges were within about 0.8 eV, as often high as low. MgO's was about 3 eV too low, and that of an oxide of Al and Ti 1.5 eV too high. So a change in the barrier for electrons between insulators was no better than predicting none.", "caveats": ["By our own rule, a cell is partly crystallised if its cations' strongest Bragg peak is over half a perfect crystal's. Glassy ones have 0.15 to 0.4 of it, and some lie between.", "The hybrid's gaps of these glasses can miss those of real films by about 2 eV either way. Silica's is 9.9 eV against a measured 8.9 (Afanas'ev and Stesmans, 2000), and MgO's barriers on GaN are 2.3 eV for holes and 0.1 for electrons, against a measured 1.2 and 2.8 (Supardan and colleagues, 2019)."], "against_photoemission": "This very pair wasn't compared. In the check's SiO₂ on GaN, the barrier for holes is within 0.1 eV of the median of 2 series of measurements (whose values span 1.2 eV). This design may miss by another amount.", "quench_ps": 13.8, "partly_crystallised": false, "strongest_bragg_peak_of_the_cations": 0.313, "barriers_ev": {"electrons": 3.405, "holes": 1.61}, "r2scan_gap_at_one_k_point_ev": 2.367, "largest_force_left_ev_angstrom": 0.077, "structure_from_learned_potential": {"lattice_angstrom": [[9.567, 5.524, 0.0], [-9.567, 5.524, 0.0], [0.0, 0.0, 48.707]], "sites_fractional": [["Ga", 0.0045, 0.5025, 0.5768], ["Ga", 0.1706, 0.8324, 0.5725], ["Ga", 0.0128, 0.9987, 0.5782], ["Ga", 0.1631, 0.3301, 0.5785], ["Ga", 0.339, 0.6714, 0.5787], ["Ga", 0.3384, 0.1797, 0.5754], ["Ga", 0.5063, 0.507, 0.5741], ["Ga", 0.6727, 0.8372, 0.5769], ["Ga", 0.5012, 0.0007, 0.5688], ["Ga", 0.668, 0.3348, 0.5741], ["Ga", 0.8355, 0.6755, 0.575], ["Ga", 0.8365, 0.1683, 0.577], ["N", 0.1721, 0.6648, 0.5628], ["N", 0.3381, 0.0092, 0.5626], ["N", 0.1683, 0.17, 0.563], ["N", 0.3317, 0.4996, 0.5651], ["N", 0.5032, 0.8351, 0.5621], ["N", 0.5055, 0.3389, 0.5606], ["N", 0.6697, 0.6742, 0.5614], ["N", 0.844, 0.004, 0.5653], ["N", 0.6708, 0.1675, 0.5626], ["N", 0.8368, 0.5052, 0.5643], ["N", 0.0064, 0.8364, 0.5611], ["N", 0.0003, 0.334, 0.5628], ["Ga", 0.1676, 0.6652, 0.5228], ["Ga", 0.3327, 0.0019, 0.5218], ["Ga", 0.1661, 0.1673, 0.5232], ["Ga", 0.332, 0.4992, 0.5239], ["Ga", 0.5001, 0.8311, 0.522], ["Ga", 0.5002, 0.3339, 0.5218], ["Ga", 0.667, 0.6677, 0.5222], ["Ga", 0.8355, 0.0006, 0.524], ["Ga", 0.6692, 0.1682, 0.5218], ["Ga", 0.8347, 0.5017, 0.5232], ["Ga", 0.0002, 0.8345, 0.522], ["Ga", 0.0007, 0.3334, 0.5231], ["N", 0.0, 0.5, 0.5096], ["N", 0.1667, 0.8333, 0.5096], ["N", 0.0, 0.0, 0.5096], ["N", 0.1667, 0.3333, 0.5096], ["N", 0.3333, 0.6667, 0.5096], ["N", 0.3333, 0.1667, 0.5096], ["N", 0.5, 0.5, 0.5096], ["N", 0.6667, 0.8333, 0.5096], ["N", 0.5, 0.0, 0.5096], ["N", 0.6667, 0.3333, 0.5096], ["N", 0.8333, 0.6667, 0.5096], ["N", 0.8333, 0.1667, 0.5096], ["Ga", 0.0, 0.5, 0.4694], ["Ga", 0.1667, 0.8333, 0.4694], ["Ga", 0.0, 0.0, 0.4694], ["Ga", 0.1667, 0.3333, 0.4694], ["Ga", 0.3333, 0.6667, 0.4694], ["Ga", 0.3333, 0.1667, 0.4694], ["Ga", 0.5, 0.5, 0.4694], ["Ga", 0.6667, 0.8333, 0.4694], ["Ga", 0.5, 0.0, 0.4694], ["Ga", 0.6667, 0.3333, 0.4694], ["Ga", 0.8333, 0.6667, 0.4694], ["Ga", 0.8333, 0.1667, 0.4694], ["N", 0.1667, 0.6667, 0.4563], ["N", 0.3333, 1.0, 0.4563], ["N", 0.1667, 0.1667, 0.4563], ["N", 0.3333, 0.5, 0.4563], ["N", 0.5, 0.8333, 0.4563], ["N", 0.5, 0.3333, 0.4563], ["N", 0.6667, 0.6667, 0.4563], ["N", 0.8333, 1.0, 0.4563], ["N", 0.6667, 0.1667, 0.4563], ["N", 0.8333, 0.5, 0.4563], ["N", 0.0, 0.8333, 0.4563], ["N", 1.0, 0.3333, 0.4563], ["Ga", 0.1667, 0.6667, 0.4161], ["Ga", 0.3333, 1.0, 0.4161], ["Ga", 0.1667, 0.1667, 0.4161], ["Ga", 0.3333, 0.5, 0.4161], ["Ga", 0.5, 0.8333, 0.4161], ["Ga", 0.5, 0.3333, 0.4161], ["Ga", 0.6667, 0.6667, 0.4161], ["Ga", 0.8333, 1.0, 0.4161], ["Ga", 0.6667, 0.1667, 0.4161], ["Ga", 0.8333, 0.5, 0.4161], ["Ga", 0.0, 0.8333, 0.4161], ["Ga", 1.0, 0.3333, 0.4161], ["N", 0.0, 0.5, 0.4029], ["N", 0.1667, 0.8333, 0.4029], ["N", 0.0, 0.0, 0.4029], ["N", 0.1667, 0.3333, 0.4029], ["N", 0.3333, 0.6667, 0.4029], ["N", 0.3333, 0.1667, 0.4029], ["N", 0.5, 0.5, 0.4029], ["N", 0.6667, 0.8333, 0.4029], ["N", 0.5, 0.0, 0.4029], ["N", 0.6667, 0.3333, 0.4029], ["N", 0.8333, 0.6667, 0.4029], ["N", 0.8333, 0.1667, 0.4029], ["Ga", 0.0, 0.5, 0.3628], ["Ga", 0.1667, 0.8333, 0.3628], ["Ga", 0.0, 0.0, 0.3628], ["Ga", 0.1667, 0.3333, 0.3628], ["Ga", 0.3333, 0.6667, 0.3628], ["Ga", 0.3333, 0.1667, 0.3628], ["Ga", 0.5, 0.5, 0.3628], ["Ga", 0.6667, 0.8333, 0.3628], ["Ga", 0.5, 0.0, 0.3628], ["Ga", 0.6667, 0.3333, 0.3628], ["Ga", 0.8333, 0.6667, 0.3628], ["Ga", 0.8333, 0.1667, 0.3628], ["N", 0.1667, 0.6667, 0.3496], ["N", 0.3333, 1.0, 0.3496], ["N", 0.1667, 0.1667, 0.3496], ["N", 0.3333, 0.5, 0.3496], ["N", 0.5, 0.8333, 0.3496], ["N", 0.5, 0.3333, 0.3496], ["N", 0.6667, 0.6667, 0.3496], ["N", 0.8333, 1.0, 0.3496], ["N", 0.6667, 0.1667, 0.3496], ["N", 0.8333, 0.5, 0.3496], ["N", 0.0, 0.8333, 0.3496], ["N", 1.0, 0.3333, 0.3496], ["H", 0.3333, 1.0, 0.3287], ["H", 0.1667, 0.1667, 0.3287], ["H", 0.3333, 0.5, 0.3287], ["H", 0.5, 0.8333, 0.3287], ["H", 0.6667, 0.6667, 0.3287], ["H", 0.6667, 0.1667, 0.3287], ["H", 0.8333, 0.5, 0.3287], ["H", 0.0, 0.8333, 0.3287], ["H", 1.0, 0.3333, 0.3287], ["Ga", 0.9988, 0.496, 0.0013], ["Ga", 0.1672, 0.8286, 0.9994], ["Ga", 0.009, 0.0007, 0.0009], ["Ga", 0.1705, 0.3341, 0.003], ["Ga", 0.3362, 0.6631, 0.9993], ["Ga", 0.3364, 0.1632, 0.002], ["Ga", 0.4959, 0.4958, 0.0003], ["Ga", 0.6677, 0.8289, 0.0015], ["Ga", 0.5048, 0.9927, 0.9987], ["Ga", 0.6639, 0.3263, 0.9996], ["Ga", 0.8313, 0.6647, 0.9998], ["Ga", 0.8362, 0.1645, 0.0004], ["N", 0.1682, 0.6639, 0.0123], ["N", 0.3378, 0.9965, 0.0124], ["N", 0.1739, 0.1682, 0.0146], ["N", 0.3354, 0.501, 0.0146], ["N", 0.5025, 0.8294, 0.0141], ["N", 0.5005, 0.3303, 0.0132], ["N", 0.6642, 0.6614, 0.0134], ["N", 0.8372, 0.9962, 0.0122], ["N", 0.6674, 0.162, 0.0127], ["N", 0.8298, 0.4965, 0.0122], ["N", 0.9999, 0.8282, 0.0132], ["N", 0.9996, 0.3307, 0.0152], ["Ga", 0.1674, 0.6664, 0.0529], ["Ga", 0.3343, 0.9991, 0.053], ["Ga", 0.1677, 0.1671, 0.0542], ["Ga", 0.334, 0.501, 0.0538], ["Ga", 0.5, 0.8328, 0.0535], ["Ga", 0.5003, 0.3333, 0.0534], ["Ga", 0.6662, 0.6658, 0.0534], ["Ga", 0.834, 0.9998, 0.0531], ["Ga", 0.6666, 0.1658, 0.0529], ["Ga", 0.8327, 0.4995, 0.0529], ["Ga", 1.0, 0.8323, 0.0532], ["Ga", 0.9997, 0.333, 0.0541], ["N", 0.0, 0.5, 0.0665], ["N", 0.1667, 0.8333, 0.0665], ["N", 0.0, 0.0, 0.0665], ["N", 0.1667, 0.3333, 0.0665], ["N", 0.3333, 0.6667, 0.0665], ["N", 0.3333, 0.1667, 0.0665], ["N", 0.5, 0.5, 0.0665], ["N", 0.6667, 0.8333, 0.0665], ["N", 0.5, 0.0, 0.0665], ["N", 0.6667, 0.3333, 0.0665], ["N", 0.8333, 0.6667, 0.0665], ["N", 0.8333, 0.1667, 0.0665], ["Ga", 0.0, 0.5, 0.1066], ["Ga", 0.1667, 0.8333, 0.1066], ["Ga", 0.0, 0.0, 0.1066], ["Ga", 0.1667, 0.3333, 0.1066], ["Ga", 0.3333, 0.6667, 0.1066], ["Ga", 0.3333, 0.1667, 0.1066], ["Ga", 0.5, 0.5, 0.1066], ["Ga", 0.6667, 0.8333, 0.1066], ["Ga", 0.5, 0.0, 0.1066], ["Ga", 0.6667, 0.3333, 0.1066], ["Ga", 0.8333, 0.6667, 0.1066], ["Ga", 0.8333, 0.1667, 0.1066], ["N", 0.1667, 0.6667, 0.1198], ["N", 0.3333, 1.0, 0.1198], ["N", 0.1667, 0.1667, 0.1198], ["N", 0.3333, 0.5, 0.1198], ["N", 0.5, 0.8333, 0.1198], ["N", 0.5, 0.3333, 0.1198], ["N", 0.6667, 0.6667, 0.1198], ["N", 0.8333, 1.0, 0.1198], ["N", 0.6667, 0.1667, 0.1198], ["N", 0.8333, 0.5, 0.1198], ["N", 0.0, 0.8333, 0.1198], ["N", 1.0, 0.3333, 0.1198], ["Ga", 0.1667, 0.6667, 0.16], ["Ga", 0.3333, 1.0, 0.16], ["Ga", 0.1667, 0.1667, 0.16], ["Ga", 0.3333, 0.5, 0.16], ["Ga", 0.5, 0.8333, 0.16], ["Ga", 0.5, 0.3333, 0.16], ["Ga", 0.6667, 0.6667, 0.16], ["Ga", 0.8333, 1.0, 0.16], ["Ga", 0.6667, 0.1667, 0.16], ["Ga", 0.8333, 0.5, 0.16], ["Ga", 0.0, 0.8333, 0.16], ["Ga", 1.0, 0.3333, 0.16], ["N", 0.0, 0.5, 0.1731], ["N", 0.1667, 0.8333, 0.1731], ["N", 0.0, 0.0, 0.1731], ["N", 0.1667, 0.3333, 0.1731], ["N", 0.3333, 0.6667, 0.1731], ["N", 0.3333, 0.1667, 0.1731], ["N", 0.5, 0.5, 0.1731], ["N", 0.6667, 0.8333, 0.1731], ["N", 0.5, 0.0, 0.1731], ["N", 0.6667, 0.3333, 0.1731], ["N", 0.8333, 0.6667, 0.1731], ["N", 0.8333, 0.1667, 0.1731], ["Ga", 0.0, 0.5, 0.2133], ["Ga", 0.1667, 0.8333, 0.2133], ["Ga", 0.0, 0.0, 0.2133], ["Ga", 0.1667, 0.3333, 0.2133], ["Ga", 0.3333, 0.6667, 0.2133], ["Ga", 0.3333, 0.1667, 0.2133], ["Ga", 0.5, 0.5, 0.2133], ["Ga", 0.6667, 0.8333, 0.2133], ["Ga", 0.5, 0.0, 0.2133], ["Ga", 0.6667, 0.3333, 0.2133], ["Ga", 0.8333, 0.6667, 0.2133], ["Ga", 0.8333, 0.1667, 0.2133], ["N", 0.1667, 0.6667, 0.2264], ["N", 0.3333, 1.0, 0.2264], ["N", 0.1667, 0.1667, 0.2264], ["N", 0.3333, 0.5, 0.2264], ["N", 0.5, 0.8333, 0.2264], ["N", 0.5, 0.3333, 0.2264], ["N", 0.6667, 0.6667, 0.2264], ["N", 0.8333, 1.0, 0.2264], ["N", 0.6667, 0.1667, 0.2264], ["N", 0.8333, 0.5, 0.2264], ["N", 0.0, 0.8333, 0.2264], ["N", 1.0, 0.3333, 0.2264], ["H", 0.3333, 1.0, 0.2474], ["H", 0.1667, 0.1667, 0.2474], ["H", 0.3333, 0.5, 0.2474], ["H", 0.5, 0.8333, 0.2474], ["H", 0.6667, 0.6667, 0.2474], ["H", 0.6667, 0.1667, 0.2474], ["H", 0.8333, 0.5, 0.2474], ["H", 0.0, 0.8333, 0.2474], ["H", 1.0, 0.3333, 0.2474], ["O", 0.036, 0.8361, 0.6508], ["O", 0.4982, 0.3369, 0.7315], ["O", 0.8341, 0.8644, 0.8339], ["O", 0.8528, 0.857, 0.9251], ["O", 0.0909, 0.0219, 0.6148], ["Si", 0.5118, 0.5767, 0.8462], ["O", 0.8929, 0.6631, 0.846], ["Si", 0.4564, 0.7598, 0.8844], ["O", 0.4581, 0.1631, 0.6886], ["O", 0.6217, 0.3006, 0.6113], ["O", 0.7993, 0.6654, 0.9626], ["O", 0.301, 0.6174, 0.8856], ["Si", 0.4551, 0.1025, 0.7949], ["Si", 0.4697, 0.4646, 0.9319], ["O", 0.663, 0.2221, 0.7245], ["O", 0.9896, 0.1055, 0.9032], ["O", 0.0273, 0.3707, 0.7907], ["Si", 0.2904, 0.9053, 0.728], ["O", 0.7759, 0.386, 0.8416], ["O", 0.8323, 0.2017, 0.6152], ["O", 0.8046, 0.5849, 0.6469], ["O", 0.4728, 0.6071, 0.8153], ["Si", 0.8749, 0.7476, 0.64], ["O", 0.5322, 0.9636, 0.9622], ["O", 0.3832, 0.8351, 0.7375], ["O", 0.878, 0.6418, 0.7564], ["O", 0.4542, 0.885, 0.8697], ["O", 0.4955, 0.3384, 0.9228], ["O", 0.5345, 0.718, 0.6587], ["O", 0.7685, 0.494, 0.8884], ["Si", 0.4443, 0.3398, 0.7629], ["Si", 0.7324, 0.7321, 0.9426], ["Si", 0.7619, 0.5118, 0.8553], ["O", 0.5239, 0.7604, 0.7707], ["La", 0.0098, 0.1038, 0.6584], ["O", 0.189, 0.8369, 0.6091], ["O", 0.1827, 0.1088, 0.6826], ["La", 0.886, 0.3305, 0.7098], ["O", 0.625, 0.5255, 0.846], ["O", 0.53, 0.9476, 0.6438], ["Si", 0.0138, 0.335, 0.9561], ["O", 0.0967, 0.903, 0.8316], ["Si", 0.521, 0.8048, 0.632], ["O", 0.0771, 0.0297, 0.9661], ["Si", 0.1283, 0.8945, 0.7994], ["O", 0.065, 0.3371, 0.7397], ["Si", 0.2932, 0.0545, 0.6794], ["O", 0.3595, 0.2422, 0.6113], ["O", 0.9725, 0.884, 0.8781], ["Si", 0.7684, 0.9736, 0.7178], ["Si", 0.1595, 0.9325, 0.6288], ["O", 0.1375, 0.9846, 0.9185], ["Si", 0.511, 0.2035, 0.7213], ["O", 0.0621, 0.558, 0.7509], ["Si", 0.4374, 0.5985, 0.7826], ["O", 0.569, 0.1621, 0.9162], ["O", 0.66, 0.8591, 0.6132], ["Si", 0.6603, 0.7316, 0.6772], ["O", 0.0977, 0.7363, 0.7916], ["O", 0.1183, 0.3474, 0.8765], ["O", 0.5068, 0.2571, 0.7808], ["O", 0.8948, 0.9785, 0.7352], ["La", 0.5963, 0.1121, 0.8642], ["O", 0.6517, 0.8051, 0.9609], ["O", 0.5146, 0.006, 0.7799], ["O", 0.6502, 0.585, 0.6864], ["Si", 0.5199, 0.8993, 0.758], ["Si", 0.2819, 0.4622, 0.8843], ["O", 0.7532, 0.3937, 0.6815], ["La", 0.7968, 0.3804, 0.9214], ["O", 0.2808, 0.2702, 0.7671], ["O", 0.6094, 0.613, 0.9239], ["O", 0.9813, 0.4618, 0.9638], ["O", 0.6596, 0.9797, 0.7394], ["O", 0.2857, 0.0105, 0.7924], ["Si", 0.1794, 0.9892, 0.9504], ["O", 0.2611, 0.9113, 0.6955], ["O", 0.1026, 0.2956, 0.6161], ["Si", 0.5009, 0.2134, 0.9394], ["O", 0.383, 0.0684, 0.7371], ["Si", 0.9849, 0.3363, 0.6265], ["O", 0.8081, 0.8234, 0.6597], ["O", 0.552, 0.7085, 0.8669], ["O", 0.1739, 0.8509, 0.962], ["O", 0.3805, 0.7024, 0.6151], ["Si", 0.9476, 0.8281, 0.8472], ["La", 0.786, 0.7802, 0.7649], ["Si", 0.1132, 0.454, 0.7639], ["O", 0.3485, 0.1211, 0.9564], ["O", 0.5565, 0.5109, 0.6101], ["O", 0.5146, 0.8082, 0.9163], ["O", 0.8581, 0.7643, 0.6081], ["La", 0.6391, 0.1708, 0.65], ["O", 0.3732, 0.686, 0.9625], ["La", 0.9431, 0.3174, 0.834], ["O", 0.0165, 0.3486, 0.9229], ["Si", 0.9865, 0.2458, 0.8968], ["O", 0.5117, 0.5134, 0.7694], ["O", 0.8271, 0.0937, 0.6943], ["Si", 0.6887, 0.4829, 0.669], ["Si", 0.8396, 0.0063, 0.8211], ["O", 0.7972, 0.9675, 0.7893], ["O", 0.1377, 0.82, 0.741], ["O", 0.0191, 0.9197, 0.7817], ["Si", 0.9878, 0.9584, 0.9067], ["O", 0.1571, 0.3512, 0.9664], ["O", 0.3015, 0.0277, 0.6467], ["Si", 0.0376, 0.6865, 0.7604], ["O", 0.5434, 0.3669, 0.6538], ["O", 0.3354, 0.4374, 0.9135], ["La", 0.0482, 0.1462, 0.7717], ["O", 0.9699, 0.3088, 0.6597], ["O", 0.679, 0.8139, 0.7056], ["Si", 0.5132, 0.3581, 0.621], ["O", 0.4528, 0.4596, 0.9644], ["O", 0.0071, 0.4805, 0.6142], ["O", 0.999, 0.1407, 0.8208], ["O", 0.7561, 0.0717, 0.8371], ["O", 0.8725, 0.1896, 0.9635], ["O", 0.5013, 0.126, 0.826], ["O", 0.3666, 0.4487, 0.8586], ["Si", 0.5068, 0.8183, 0.9492], ["O", 0.8479, 0.2373, 0.8845], ["O", 0.6273, 0.2936, 0.9622], ["O", 0.2781, 0.5387, 0.7732]]}, "structure_after_r2scan": {"lattice_angstrom": [[9.567, 5.524, 0.0], [-9.567, 5.524, 0.0], [0.0, 0.0, 48.707]], "sites_fractional": [["Ga", 0.0022, 0.5016, 0.5771], ["Ga", 0.1682, 0.8322, 0.5733], ["Ga", 0.01, 0.9987, 0.5787], ["Ga", 0.1613, 0.3295, 0.5788], ["Ga", 0.3368, 0.6701, 0.5781], ["Ga", 0.3366, 0.1777, 0.5752], ["Ga", 0.5047, 0.5056, 0.5743], ["Ga", 0.6703, 0.8358, 0.5768], ["Ga", 0.5001, 0.0003, 0.5697], ["Ga", 0.6666, 0.3341, 0.5746], ["Ga", 0.834, 0.675, 0.5754], ["Ga", 0.8348, 0.1679, 0.577], ["N", 0.1698, 0.6651, 0.563], ["N", 0.3362, 0.0073, 0.5626], ["N", 0.1665, 0.1692, 0.5632], ["N", 0.3304, 0.4986, 0.5649], ["N", 0.5017, 0.8349, 0.562], ["N", 0.5043, 0.3378, 0.5606], ["N", 0.6682, 0.6728, 0.5615], ["N", 0.8417, 0.0032, 0.5652], ["N", 0.6693, 0.1673, 0.5626], ["N", 0.8351, 0.5047, 0.5643], ["N", 0.0045, 0.8366, 0.5614], ["N", 0.9992, 0.3339, 0.5628], ["Ga", 0.1671, 0.6653, 0.5231], ["Ga", 0.3327, 0.0016, 0.522], ["Ga", 0.1656, 0.1672, 0.5234], ["Ga", 0.3317, 0.4989, 0.524], ["Ga", 0.5001, 0.8315, 0.5222], ["Ga", 0.5003, 0.3339, 0.5218], ["Ga", 0.6669, 0.6675, 0.5223], ["Ga", 0.8354, 0.0005, 0.5241], ["Ga", 0.6688, 0.168, 0.522], ["Ga", 0.8344, 0.5016, 0.5234], ["Ga", 0.0001, 0.8346, 0.5223], ["Ga", 0.0006, 0.3336, 0.5233], ["N", 0.0, 0.5, 0.5096], ["N", 0.1667, 0.8333, 0.5096], ["N", 0.0, 0.0, 0.5096], ["N", 0.1667, 0.3333, 0.5096], ["N", 0.3333, 0.6667, 0.5096], ["N", 0.3333, 0.1667, 0.5096], ["N", 0.5, 0.5, 0.5096], ["N", 0.6667, 0.8333, 0.5096], ["N", 0.5, 0.0, 0.5096], ["N", 0.6667, 0.3333, 0.5096], ["N", 0.8333, 0.6667, 0.5096], ["N", 0.8333, 0.1667, 0.5096], ["Ga", 0.0, 0.5, 0.4694], ["Ga", 0.1667, 0.8333, 0.4694], ["Ga", 0.0, 0.0, 0.4694], ["Ga", 0.1667, 0.3333, 0.4694], ["Ga", 0.3333, 0.6667, 0.4694], ["Ga", 0.3333, 0.1667, 0.4694], ["Ga", 0.5, 0.5, 0.4694], ["Ga", 0.6667, 0.8333, 0.4694], ["Ga", 0.5, 0.0, 0.4694], ["Ga", 0.6667, 0.3333, 0.4694], ["Ga", 0.8333, 0.6667, 0.4694], ["Ga", 0.8333, 0.1667, 0.4694], ["N", 0.1667, 0.6667, 0.4563], ["N", 0.3333, 1.0, 0.4563], ["N", 0.1667, 0.1667, 0.4563], ["N", 0.3333, 0.5, 0.4563], ["N", 0.5, 0.8333, 0.4563], ["N", 0.5, 0.3333, 0.4563], ["N", 0.6667, 0.6667, 0.4563], ["N", 0.8333, 1.0, 0.4563], ["N", 0.6667, 0.1667, 0.4563], ["N", 0.8333, 0.5, 0.4563], ["N", 0.0, 0.8333, 0.4563], ["N", 1.0, 0.3333, 0.4563], ["Ga", 0.1667, 0.6667, 0.4161], ["Ga", 0.3333, 1.0, 0.4161], ["Ga", 0.1667, 0.1667, 0.4161], ["Ga", 0.3333, 0.5, 0.4161], ["Ga", 0.5, 0.8333, 0.4161], ["Ga", 0.5, 0.3333, 0.4161], ["Ga", 0.6667, 0.6667, 0.4161], ["Ga", 0.8333, 1.0, 0.4161], ["Ga", 0.6667, 0.1667, 0.4161], ["Ga", 0.8333, 0.5, 0.4161], ["Ga", 0.0, 0.8333, 0.4161], ["Ga", 1.0, 0.3333, 0.4161], ["N", 0.0, 0.5, 0.4029], ["N", 0.1667, 0.8333, 0.4029], ["N", 0.0, 0.0, 0.4029], ["N", 0.1667, 0.3333, 0.4029], ["N", 0.3333, 0.6667, 0.4029], ["N", 0.3333, 0.1667, 0.4029], ["N", 0.5, 0.5, 0.4029], ["N", 0.6667, 0.8333, 0.4029], ["N", 0.5, 0.0, 0.4029], ["N", 0.6667, 0.3333, 0.4029], ["N", 0.8333, 0.6667, 0.4029], ["N", 0.8333, 0.1667, 0.4029], ["Ga", 0.0, 0.5, 0.3628], ["Ga", 0.1667, 0.8333, 0.3628], ["Ga", 0.0, 0.0, 0.3628], ["Ga", 0.1667, 0.3333, 0.3628], ["Ga", 0.3333, 0.6667, 0.3628], ["Ga", 0.3333, 0.1667, 0.3628], ["Ga", 0.5, 0.5, 0.3628], ["Ga", 0.6667, 0.8333, 0.3628], ["Ga", 0.5, 0.0, 0.3628], ["Ga", 0.6667, 0.3333, 0.3628], ["Ga", 0.8333, 0.6667, 0.3628], ["Ga", 0.8333, 0.1667, 0.3628], ["N", 0.1667, 0.6667, 0.3496], ["N", 0.3333, 1.0, 0.3496], ["N", 0.1667, 0.1667, 0.3496], ["N", 0.3333, 0.5, 0.3496], ["N", 0.5, 0.8333, 0.3496], ["N", 0.5, 0.3333, 0.3496], ["N", 0.6667, 0.6667, 0.3496], ["N", 0.8333, 1.0, 0.3496], ["N", 0.6667, 0.1667, 0.3496], ["N", 0.8333, 0.5, 0.3496], ["N", 0.0, 0.8333, 0.3496], ["N", 1.0, 0.3333, 0.3496], ["H", 0.3333, 1.0, 0.3287], ["H", 0.1667, 0.1667, 0.3287], ["H", 0.3333, 0.5, 0.3287], ["H", 0.5, 0.8333, 0.3287], ["H", 0.6667, 0.6667, 0.3287], ["H", 0.6667, 0.1667, 0.3287], ["H", 0.8333, 0.5, 0.3287], ["H", 0.0, 0.8333, 0.3287], ["H", 1.0, 0.3333, 0.3287], ["Ga", 0.9946, 0.4959, 0.001], ["Ga", 0.1633, 0.829, 0.9991], ["Ga", 0.0043, 0.0002, 0.001], ["Ga", 0.1668, 0.3337, 0.0023], ["Ga", 0.332, 0.6628, 0.9995], ["Ga", 0.3331, 0.1632, 0.001], ["Ga", 0.4915, 0.4946, 0.0005], ["Ga", 0.6632, 0.8281, 0.0013], ["Ga", 0.5008, 0.9924, 0.9985], ["Ga", 0.6596, 0.3262, 0.9993], ["Ga", 0.8268, 0.6649, 0.9996], ["Ga", 0.832, 0.164, 0.0005], ["N", 0.1643, 0.664, 0.0122], ["N", 0.3344, 0.9964, 0.0122], ["N", 0.1709, 0.168, 0.0142], ["N", 0.331, 0.5003, 0.0145], ["N", 0.4992, 0.8294, 0.0141], ["N", 0.4969, 0.3295, 0.0132], ["N", 0.6599, 0.6611, 0.0135], ["N", 0.8329, 0.9956, 0.0123], ["N", 0.6635, 0.162, 0.0126], ["N", 0.826, 0.4966, 0.012], ["N", 0.9962, 0.828, 0.0133], ["N", 0.9963, 0.3308, 0.0151], ["Ga", 0.1668, 0.6665, 0.0527], ["Ga", 0.3339, 0.9993, 0.0528], ["Ga", 0.1678, 0.1675, 0.0539], ["Ga", 0.3333, 0.5008, 0.0537], ["Ga", 0.4997, 0.8329, 0.0535], ["Ga", 0.4997, 0.333, 0.0533], ["Ga", 0.6657, 0.6658, 0.0534], ["Ga", 0.8334, 0.9997, 0.0531], ["Ga", 0.666, 0.1658, 0.0528], ["Ga", 0.8321, 0.4996, 0.0527], ["Ga", 0.9995, 0.8321, 0.0531], ["Ga", 0.9995, 0.3332, 0.054], ["N", 0.0, 0.5, 0.0665], ["N", 0.1667, 0.8333, 0.0665], ["N", 0.0, 0.0, 0.0665], ["N", 0.1667, 0.3333, 0.0665], ["N", 0.3333, 0.6667, 0.0665], ["N", 0.3333, 0.1667, 0.0665], ["N", 0.5, 0.5, 0.0665], ["N", 0.6667, 0.8333, 0.0665], ["N", 0.5, 0.0, 0.0665], ["N", 0.6667, 0.3333, 0.0665], ["N", 0.8333, 0.6667, 0.0665], ["N", 0.8333, 0.1667, 0.0665], ["Ga", 0.0, 0.5, 0.1066], ["Ga", 0.1667, 0.8333, 0.1066], ["Ga", 0.0, 0.0, 0.1066], ["Ga", 0.1667, 0.3333, 0.1066], ["Ga", 0.3333, 0.6667, 0.1066], ["Ga", 0.3333, 0.1667, 0.1066], ["Ga", 0.5, 0.5, 0.1066], ["Ga", 0.6667, 0.8333, 0.1066], ["Ga", 0.5, 0.0, 0.1066], ["Ga", 0.6667, 0.3333, 0.1066], ["Ga", 0.8333, 0.6667, 0.1066], ["Ga", 0.8333, 0.1667, 0.1066], ["N", 0.1667, 0.6667, 0.1198], ["N", 0.3333, 1.0, 0.1198], ["N", 0.1667, 0.1667, 0.1198], ["N", 0.3333, 0.5, 0.1198], ["N", 0.5, 0.8333, 0.1198], ["N", 0.5, 0.3333, 0.1198], ["N", 0.6667, 0.6667, 0.1198], ["N", 0.8333, 1.0, 0.1198], ["N", 0.6667, 0.1667, 0.1198], ["N", 0.8333, 0.5, 0.1198], ["N", 0.0, 0.8333, 0.1198], ["N", 1.0, 0.3333, 0.1198], ["Ga", 0.1667, 0.6667, 0.16], ["Ga", 0.3333, 1.0, 0.16], ["Ga", 0.1667, 0.1667, 0.16], ["Ga", 0.3333, 0.5, 0.16], ["Ga", 0.5, 0.8333, 0.16], ["Ga", 0.5, 0.3333, 0.16], ["Ga", 0.6667, 0.6667, 0.16], ["Ga", 0.8333, 1.0, 0.16], ["Ga", 0.6667, 0.1667, 0.16], ["Ga", 0.8333, 0.5, 0.16], ["Ga", 0.0, 0.8333, 0.16], ["Ga", 1.0, 0.3333, 0.16], ["N", 0.0, 0.5, 0.1731], ["N", 0.1667, 0.8333, 0.1731], ["N", 0.0, 0.0, 0.1731], ["N", 0.1667, 0.3333, 0.1731], ["N", 0.3333, 0.6667, 0.1731], ["N", 0.3333, 0.1667, 0.1731], ["N", 0.5, 0.5, 0.1731], ["N", 0.6667, 0.8333, 0.1731], ["N", 0.5, 0.0, 0.1731], ["N", 0.6667, 0.3333, 0.1731], ["N", 0.8333, 0.6667, 0.1731], ["N", 0.8333, 0.1667, 0.1731], ["Ga", 0.0, 0.5, 0.2133], ["Ga", 0.1667, 0.8333, 0.2133], ["Ga", 0.0, 0.0, 0.2133], ["Ga", 0.1667, 0.3333, 0.2133], ["Ga", 0.3333, 0.6667, 0.2133], ["Ga", 0.3333, 0.1667, 0.2133], ["Ga", 0.5, 0.5, 0.2133], ["Ga", 0.6667, 0.8333, 0.2133], ["Ga", 0.5, 0.0, 0.2133], ["Ga", 0.6667, 0.3333, 0.2133], ["Ga", 0.8333, 0.6667, 0.2133], ["Ga", 0.8333, 0.1667, 0.2133], ["N", 0.1667, 0.6667, 0.2264], ["N", 0.3333, 1.0, 0.2264], ["N", 0.1667, 0.1667, 0.2264], ["N", 0.3333, 0.5, 0.2264], ["N", 0.5, 0.8333, 0.2264], ["N", 0.5, 0.3333, 0.2264], ["N", 0.6667, 0.6667, 0.2264], ["N", 0.8333, 1.0, 0.2264], ["N", 0.6667, 0.1667, 0.2264], ["N", 0.8333, 0.5, 0.2264], ["N", 0.0, 0.8333, 0.2264], ["N", 1.0, 0.3333, 0.2264], ["H", 0.3333, 1.0, 0.2474], ["H", 0.1667, 0.1667, 0.2474], ["H", 0.3333, 0.5, 0.2474], ["H", 0.5, 0.8333, 0.2474], ["H", 0.6667, 0.6667, 0.2474], ["H", 0.6667, 0.1667, 0.2474], ["H", 0.8333, 0.5, 0.2474], ["H", 0.0, 0.8333, 0.2474], ["H", 1.0, 0.3333, 0.2474], ["O", 0.0251, 0.8362, 0.6518], ["O", 0.488, 0.3328, 0.7326], ["O", 0.8205, 0.8611, 0.8337], ["O", 0.8386, 0.8505, 0.9241], ["O", 0.0792, 0.0215, 0.6157], ["Si", 0.4963, 0.5689, 0.8466], ["O", 0.8769, 0.6593, 0.8461], ["Si", 0.4431, 0.7531, 0.8845], ["O", 0.4518, 0.1617, 0.6895], ["O", 0.6202, 0.2989, 0.6117], ["O", 0.79, 0.666, 0.9627], ["O", 0.2868, 0.6116, 0.8854], ["Si", 0.4386, 0.0941, 0.7953], ["Si", 0.4542, 0.4604, 0.9325], ["O", 0.6541, 0.2193, 0.7258], ["O", 0.9724, 0.1005, 0.9034], ["O", 0.0164, 0.3667, 0.7899], ["Si", 0.2813, 0.9002, 0.7284], ["O", 0.7621, 0.3826, 0.8409], ["O", 0.8285, 0.1988, 0.6148], ["O", 0.7944, 0.5836, 0.6482], ["O", 0.4523, 0.5993, 0.8162], ["Si", 0.8645, 0.7457, 0.6408], ["O", 0.5211, 0.961, 0.9619], ["O", 0.3716, 0.8287, 0.7386], ["O", 0.8651, 0.6353, 0.7548], ["O", 0.4396, 0.8782, 0.8701], ["O", 0.4779, 0.3337, 0.9227], ["O", 0.5211, 0.7208, 0.6587], ["O", 0.752, 0.4884, 0.888], ["Si", 0.4333, 0.3353, 0.7639], ["Si", 0.7202, 0.7289, 0.9425], ["Si", 0.747, 0.5069, 0.8549], ["O", 0.5127, 0.7555, 0.7718], ["La", 0.0041, 0.1035, 0.6614], ["O", 0.1803, 0.84, 0.6099], ["O", 0.1759, 0.1055, 0.6852], ["La", 0.8771, 0.3348, 0.7116], ["O", 0.6099, 0.5187, 0.845], ["O", 0.5235, 0.9513, 0.6406], ["Si", 0.0034, 0.3322, 0.9558], ["O", 0.0826, 0.8953, 0.8311], ["Si", 0.5122, 0.8039, 0.6312], ["O", 0.0636, 0.027, 0.9658], ["Si", 0.1129, 0.8859, 0.7989], ["O", 0.0564, 0.333, 0.7392], ["Si", 0.2867, 0.0521, 0.6807], ["O", 0.3564, 0.2353, 0.6111], ["O", 0.9636, 0.8844, 0.8775], ["Si", 0.7529, 0.9707, 0.7179], ["Si", 0.149, 0.9333, 0.6299], ["O", 0.125, 0.9835, 0.9184], ["Si", 0.5021, 0.2001, 0.7223], ["O", 0.0495, 0.5513, 0.7501], ["Si", 0.4248, 0.5931, 0.7833], ["O", 0.5573, 0.161, 0.9162], ["O", 0.6515, 0.8496, 0.613], ["Si", 0.6454, 0.7298, 0.6772], ["O", 0.0821, 0.7278, 0.7909], ["O", 0.105, 0.3415, 0.8766], ["O", 0.4935, 0.2503, 0.7817], ["O", 0.882, 0.976, 0.7342], ["La", 0.5791, 0.1045, 0.8641], ["O", 0.6417, 0.8033, 0.9609], ["O", 0.5028, 0.0011, 0.7807], ["O", 0.631, 0.5811, 0.6861], ["Si", 0.5082, 0.8938, 0.759], ["Si", 0.268, 0.4565, 0.8848], ["O", 0.7418, 0.3952, 0.6834], ["La", 0.787, 0.3788, 0.9209], ["O", 0.2701, 0.2679, 0.7679], ["O", 0.5952, 0.6078, 0.9245], ["O", 0.9732, 0.4602, 0.9636], ["O", 0.6458, 0.9749, 0.74], ["O", 0.27, 0.0007, 0.7914], ["Si", 0.167, 0.9878, 0.9502], ["O", 0.257, 0.9073, 0.6956], ["O", 0.1009, 0.2994, 0.6159], ["Si", 0.4897, 0.2128, 0.9393], ["O", 0.3726, 0.0636, 0.7375], ["Si", 0.9796, 0.3338, 0.6266], ["O", 0.794, 0.82, 0.6598], ["O", 0.5385, 0.7009, 0.8673], ["O", 0.1623, 0.8497, 0.9618], ["O", 0.3714, 0.7001, 0.6145], ["Si", 0.9341, 0.8248, 0.8468], ["La", 0.7711, 0.7724, 0.7642], ["Si", 0.1038, 0.4499, 0.7633], ["O", 0.3373, 0.1197, 0.9567], ["O", 0.5504, 0.505, 0.6102], ["O", 0.5023, 0.802, 0.9163], ["O", 0.8529, 0.7591, 0.6086], ["La", 0.6395, 0.1704, 0.6515], ["O", 0.3631, 0.6836, 0.9626], ["La", 0.9284, 0.313, 0.833], ["O", 0.0031, 0.3445, 0.9226], ["Si", 0.9722, 0.2415, 0.8966], ["O", 0.5017, 0.5091, 0.7707], ["O", 0.8069, 0.0901, 0.6941], ["Si", 0.6763, 0.4809, 0.6699], ["Si", 0.8253, 0.0016, 0.8205], ["O", 0.7841, 0.9619, 0.7887], ["O", 0.126, 0.8134, 0.7403], ["O", 0.0038, 0.9106, 0.781], ["Si", 0.9747, 0.9551, 0.9063], ["O", 0.1464, 0.3467, 0.9658], ["O", 0.2897, 0.028, 0.6479], ["Si", 0.0245, 0.6804, 0.7595], ["O", 0.5352, 0.3619, 0.6541], ["O", 0.3191, 0.4347, 0.9146], ["La", 0.0364, 0.1404, 0.7713], ["O", 0.9599, 0.3047, 0.6596], ["O", 0.6628, 0.8112, 0.7055], ["Si", 0.5087, 0.3526, 0.6212], ["O", 0.4399, 0.4532, 0.965], ["O", 0.9986, 0.4774, 0.6144], ["O", 0.9847, 0.1358, 0.8202], ["O", 0.7419, 0.0675, 0.8363], ["O", 0.862, 0.1877, 0.9635], ["O", 0.4777, 0.1147, 0.8268], ["O", 0.3544, 0.4402, 0.8598], ["Si", 0.4962, 0.8154, 0.9491], ["O", 0.8348, 0.2355, 0.8842], ["O", 0.6165, 0.2939, 0.962], ["O", 0.268, 0.5356, 0.7724]]}, "definitions": "The barrier for holes is the channel's valence edge less the insulator's, and that for electrons is the insulator's conduction edge less the channel's. By our own rule, the glass's valence edge passes over one filled level for every 20 anions, which in oxides usually puts it 0.2 to 0.7 eV under the highest, and with nitrogen can put it further. Its conduction edge passes over up to as many empty levels that are spread over fewer than ten atoms.", "run_times": ["r²SCAN and HSE06 on the channel's crystal (4 atoms): 11 s on 16 vCPUs (Intel Xeon).", "melt, quench and vibrations of the glass with PET-MAD, 6 runs (116 atoms): 2,178 to 2,872 s each on 4 vCPUs (AMD EPYC).", "r²SCAN relaxation of the glass in the DFT code, 6 runs (116 atoms): 149 to 492 s each on 16 vCPUs (AMD EPYC).", "levels of the glass in the DFT code, once with HSE06 and twice with dielectric-dependent PBE0, 6 runs (116 atoms): 288 to 485 s each on 16 vCPUs (AMD EPYC, Intel Xeon).", "melt and quench of the insulator on the channel with PET-MAD, 10 runs (293 atoms): 665 to 2,904 s each on 16 vCPUs (AMD EPYC, Intel Xeon).", "r²SCAN relaxation of the stack in the DFT code, 10 runs (383 atoms): 423 to 1,124 s each on 16 vCPUs (Intel Xeon)."]}